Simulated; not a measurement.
{"title": "Si₂H₆(g) → Si₂H₅* + H*, at the two atoms of one dimer (bare Si and bare Si) on otherwise Br-covered Si(001)-2×1", "sort": "dissociative adsorption", "process": "epitaxy on Si from the vapour, or its doping, pretreatment or contamination", "equation": "Si₂H₆(g) → Si₂H₅* + H*", "surface": "Br-covered Si(001)-2×1: rows of dimers, eight to a cell. Each dangling bond bears Br, except at the reacting site. The site is the two atoms of one dimer (Si and Si), which are bare. What it costs to uncover a site isn't counted. In the equation, * marks a group on the surface.", "molecules": ["disilane"], "series": [{"series": "dissociative adsorption, as the cover of the other sites changes (reaction: Si₂H₆(g) → Si₂H₅* + H*; crystal: Si; face: (001)-2×1; at the two atoms of one dimer (bare Si and bare Si))", "what_changes": "the cover of the other sites", "here": "Br"}, {"series": "dissociative adsorption, as the reaction changes (crystal: Si; face: (001)-2×1; cover of the other sites: Br; at the two atoms of one dimer (bare Si and bare Si))", "what_changes": "the reaction", "here": "Si₂H₆(g) → Si₂H₅* + H*"}], "method": {"slab": "The slab has 7 atomic layers, and was built at the bulk's r²SCAN+rVV10 lattice constants. Its lowest two layers are held, as is the underside's ending of H. The top's reconstruction and cover were chosen, and weren't tested against others. For this record DFT relaxed all but the 64 held atoms of the slab's 158 (Si₁₁₂H₃₂Br₁₄), in a periodic cell of 15.37 by 15.37 Å at 90° (2.36 nm²) that is 27.5 Å high.", "dft": "Plane-wave PAW DFT in our DFT code, with a cutoff of 510 eV (around which the plane waves fade out), the single k-point (0.25, 0.25), Gaussian smearing of 0.02 eV and a dipole correction. Each gas is one molecule in a box, at the same cutoff. Structures were converged on r²SCAN+rVV10's own forces, to 0.03 eV/Å unless a doubt says otherwise, by our optimiser, in which a learned potential only chooses the next point. Each energy is then a single point with a search for lower electronic states, magnetic ones included. The values in HSE06-D3(BJ), rev-vdW-DF2 and RPBE are such single points on r²SCAN+rVV10's structures, and not those methods' own minima or saddles. RPBE has no dispersion term, so can put a state that dispersion binds, as it does a large adsorbed molecule, far too high.", "search": "Paths were searched with the potential PET-MAD (PET-MAD-S 1.6, learned from r²SCAN without spin), with D3(BJ) added. From 2 choices of reacting atoms it relaxed 108 poses with the bonds half made, tried to climb from 16 of them to saddles, and drove the bonds from 10 other starts, and found 10 paths, repeats included. 4 of the lowest paths were then tried in DFT. The record gives one that runs downhill from the gas if there is one, and otherwise the lowest, preferring those without side reactions. Each saddle has a negative curvature in DFT, and was followed down on both sides. A lower path, or another reaction altogether, may exist. Any barrier between the gas and the path's start wasn't searched for in DFT.", "clusters": "A value “on a cluster” is the slab's in HSE06-D3(BJ), plus the named method's less HSE06-D3(BJ)'s on H18Si11, which is cut from each structure around the reacting atoms, with H on its 12 cut bonds. A gas is its own cluster. Those runs are our DFT code's, all-electron and scalar-relativistic, with the functionals in x2c-TZVPPall with added diffuse functions, and with no counterpoise correction. CCSD(T) is on restricted Hartree–Fock orbitals, with a frozen core and frozen natural orbitals, in x2c-TZVPPall, and MP2 adds the step to x2c-QZVPPall with diffuse functions, without extrapolating. Whatever the cluster leaves out, such as most of a molecule's binding by dispersion, stays the hybrid's. As a test of the cut, the change from r²SCAN+rVV10 to HSE06-D3(BJ) in the barrier differs by 0.01 eV between cluster and slab, or 3% of that value.", "zero_point_terms": "They are harmonic, from the vibrations of 14 atoms at and around the reacting bonds, with all the others held. Each is for r²SCAN+rVV10's own states, and needn't suit a method whose value is between others.", "warnings": "The optimiser's points go through the program's interface for dynamics, which can warn of a trajectory's energy whenever the search jumps to an unrelated structure. A real change of electronic state at a given structure shows against its single point, and is then listed as a doubt."}, "known_errors": ["This sort of step missed our check against measurements. Against 3 measured activation energies of hydrides' and HCl's sticking on Si(001) and Ge(001), with zero-point terms added and the lowest of our mechanisms for each, r²SCAN+rVV10 was off by 0.33 eV on average (98% of their mean size), and too low in each. On the same structures the error was 0.26 eV (77%) in HSE06-D3(BJ), 0.21 eV (62%) in rev-vdW-DF2, 0.19 eV (57%) in RPBE. An apparent activation energy of sticking is only a rough measure of the saddle's energy from the gas.", "In 94 random steps of this kind, a second search with two to four times the tries found a path more than 0.1 eV lower, or one with no barrier, in 6, where barriers averaged 1.0 eV. Six slower ones hadn't ended, and neither search can find a mechanism that wasn't among its routes.", "On our structures, mostly of non-metals, VASP's single points repeated 133 of r²SCAN+rVV10's barriers to 0.008 eV on average (1% of their mean size), and 159 reaction energies to 0.012 eV (1%). A finer k-mesh moved such values by under 0.01 eV on average (under 1%), and by 0.17 eV at most.", "Energies are electronic ones, extrapolated to no smearing, with no zero-point, thermal or entropy terms and no spin–orbit coupling. They hold for this slab and coverage, and the slab's size wasn't varied for this case."], "reacting_bonds": {"site_and_mechanism": "Si₂H₅ goes to a surface Si atom and H to the other", "bonds_to_form": ["Si160–Si12", "H161–Si11"], "bonds_to_break": ["Si160–H161"]}, "outcome": "One saddle was found on the path.", "values": [{"quantity": "barrier", "definition": "The energy of the saddle less that of the path's start.", "eV": {"r²SCAN+rVV10": 0.17, "CCSD(T) on a cluster": 0.28, "HSE06-D3(BJ)": 0.16, "rev-vdW-DF2": 0.22, "RPBE": 0.2, "ωB97M-V on a cluster": 0.29}, "agreement": "The slab's 3 methods with dispersion span 0.06 eV, or 35% of r²SCAN+rVV10's value.", "zero_point_term_to_add_eV": {"r²SCAN+rVV10": -0.02}}, {"quantity": "saddle's energy from the gas", "definition": "The energy of the saddle less that of the reactants apart. It's negative where the saddle lies below the gas's level.", "eV": {"r²SCAN+rVV10": -0.43, "CCSD(T) on a cluster": -0.36, "HSE06-D3(BJ)": -0.63, "rev-vdW-DF2": -0.35, "RPBE": 0.44, "ωB97M-V on a cluster": -0.44}, "agreement": "The slab's 3 methods with dispersion agree on the sign, and span 0.28 eV, or 65% of r²SCAN+rVV10's value. RPBE, without dispersion, has the opposite sign to r²SCAN+rVV10.", "zero_point_term_to_add_eV": {"r²SCAN+rVV10": 0.02}}, {"quantity": "reverse barrier", "definition": "The energy of the saddle less that of the path's end.", "eV": {"r²SCAN+rVV10": 2.02, "CCSD(T) on a cluster": 2.12, "HSE06-D3(BJ)": 1.96, "rev-vdW-DF2": 1.85, "RPBE": 1.86, "ωB97M-V on a cluster": 2.07}, "agreement": "The slab's 3 methods with dispersion span 0.17 eV, or 8% of r²SCAN+rVV10's value.", "zero_point_term_to_add_eV": {"r²SCAN+rVV10": -0.05}}, {"quantity": "largest rise", "definition": "Each method's own largest rise from one state to a later one, between the reactants and the products, among the states that it calculated. In r²SCAN+rVV10 it's from the path's start to the saddle.", "eV": {"r²SCAN+rVV10": 0.17, "CCSD(T) on a cluster": 0.28, "HSE06-D3(BJ)": 0.16, "rev-vdW-DF2": 0.22, "RPBE": 0.44, "ωB97M-V on a cluster": 0.29}, "agreement": "The slab's 3 methods with dispersion span 0.06 eV, or 35% of r²SCAN+rVV10's value.", "zero_point_term_to_add_eV": {"r²SCAN+rVV10": -0.02}}, {"quantity": "adsorption energy", "definition": "The energy of the path's start less that of the reactants apart. It's negative where the gas binds, before it reacts. Only places near the reacting sites were searched.", "eV": {"r²SCAN+rVV10": -0.6, "CCSD(T) on a cluster": -0.64, "HSE06-D3(BJ)": -0.79, "rev-vdW-DF2": -0.58, "RPBE": 0.24, "ωB97M-V on a cluster": -0.73}, "agreement": "The slab's 3 methods with dispersion agree on the sign, and span 0.21 eV, or 35% of r²SCAN+rVV10's value. RPBE, without dispersion, has the opposite sign to r²SCAN+rVV10.", "zero_point_term_to_add_eV": {"r²SCAN+rVV10": 0.04}}, {"quantity": "reaction energy", "definition": "The energy of the path's end less that of the reactants apart. It's negative where the step releases energy. The product is the minimum in which this path ends, and may not be the lowest.", "eV": {"r²SCAN+rVV10": -2.45, "CCSD(T) on a cluster": -2.48, "HSE06-D3(BJ)": -2.58, "rev-vdW-DF2": -2.2, "RPBE": -1.42, "ωB97M-V on a cluster": -2.51}, "agreement": "The slab's 3 methods with dispersion agree on the sign, and span 0.38 eV, or 16% of r²SCAN+rVV10's value. RPBE, without dispersion, has the same sign as r²SCAN+rVV10.", "zero_point_term_to_add_eV": {"r²SCAN+rVV10": 0.07}}, {"quantity": "reaction energy to the lowest product found", "definition": "The same equation's energy, to the lowest product of a separate search over sites and conformers, which a learned potential proposed and DFT relaxed. No path to that product was calculated. This case's series take this value. Its route or site, before it relaxed: Si₂H₅ goes to a surface Si atom and H to the other. In it Si11 is bonded to H161, Si23, Si27 and Si12; Si12 is bonded to Si160, Si24, Si28 and Si11; Si160 is bonded to H163, H162, Si159 and Si12; H161 is bonded to Si11.", "eV": {"r²SCAN+rVV10": -2.54, "HSE06-D3(BJ)": -2.71, "rev-vdW-DF2": -2.31, "RPBE": -1.48}, "agreement": "The slab's 3 methods with dispersion agree on the sign, and span 0.40 eV, or 16% of r²SCAN+rVV10's value. RPBE, without dispersion, has the same sign as r²SCAN+rVV10."}], "rate_constants": {"about": "log₁₀ of rates in s⁻¹ over one saddle at one site, by harmonic transition-state theory. Each takes its method's energies, and r²SCAN+rVV10's quantum vibrations of the atoms that the zero-point terms cover, with those under 50 cm⁻¹ raised to that. The spread is that of the methods with dispersion. It isn't the whole error, since tunnelling, other paths, anharmonic motion and the other atoms' entropy are left out. None is given where a barrier is too low for the theory, or from a molecule that the method binds by under 3kT. They haven't been checked against measurements, and aren't rates of growth or etching.", "tables": [{"of": "From the gas over the saddle. It's for a free site and an ideal gas at 1 Torr, and holds while adsorbed molecules mostly desorb again. None is given where they would mostly fill the site.", "rates": [{"celsius": 400, "log10_per_second": {"r²SCAN+rVV10": 4.0, "CCSD(T) on a cluster": 3.5, "HSE06-D3(BJ)": null, "rev-vdW-DF2": 3.4, "RPBE": -2.5, "ωB97M-V on a cluster": 4.0}}, {"celsius": 600, "log10_per_second": {"r²SCAN+rVV10": 3.4, "CCSD(T) on a cluster": 3.0, "HSE06-D3(BJ)": 4.6, "rev-vdW-DF2": 3.0, "RPBE": -1.6, "ωB97M-V on a cluster": 3.5}, "spread_in_decades": 1.6}, {"celsius": 800, "log10_per_second": {"r²SCAN+rVV10": 3.1, "CCSD(T) on a cluster": 2.8, "HSE06-D3(BJ)": 4.1, "rev-vdW-DF2": 2.8, "RPBE": -1.0, "ωB97M-V on a cluster": 3.2}, "spread_in_decades": 1.3}, {"celsius": 1000, "log10_per_second": {"r²SCAN+rVV10": 2.9, "CCSD(T) on a cluster": 2.7, "HSE06-D3(BJ)": 3.7, "rev-vdW-DF2": 2.6, "RPBE": -0.5, "ωB97M-V on a cluster": 3.0}, "spread_in_decades": 1.1}]}, {"of": "From the path's start over the saddle. The molecule can desorb instead, so this doesn't rank gases by how readily they react.", "rates": [{"celsius": 400, "log10_per_second": {"r²SCAN+rVV10": 11.1, "CCSD(T) on a cluster": 10.4, "HSE06-D3(BJ)": 11.2, "rev-vdW-DF2": 10.8, "RPBE": null, "ωB97M-V on a cluster": 10.3}, "spread_in_decades": 0.9}, {"celsius": 600, "log10_per_second": {"r²SCAN+rVV10": 11.4, "CCSD(T) on a cluster": 10.8, "HSE06-D3(BJ)": 11.5, "rev-vdW-DF2": 11.2, "RPBE": null, "ωB97M-V on a cluster": 10.8}, "spread_in_decades": 0.7}, {"celsius": 800, "log10_per_second": {"r²SCAN+rVV10": 11.6, "CCSD(T) on a cluster": 11.1, "HSE06-D3(BJ)": 11.6, "rev-vdW-DF2": 11.4, "RPBE": null, "ωB97M-V on a cluster": 11.1}, "spread_in_decades": 0.5}, {"celsius": 1000, "log10_per_second": {"r²SCAN+rVV10": 11.7, "CCSD(T) on a cluster": 11.3, "HSE06-D3(BJ)": 11.8, "rev-vdW-DF2": 11.5, "RPBE": null, "ωB97M-V on a cluster": 11.3}, "spread_in_decades": 0.5}]}, {"of": "Backwards from the path's end over the saddle.", "rates": [{"celsius": 400, "log10_per_second": {"r²SCAN+rVV10": -1.8, "CCSD(T) on a cluster": -2.5, "HSE06-D3(BJ)": -1.3, "rev-vdW-DF2": -0.5, "RPBE": -0.6, "ωB97M-V on a cluster": -2.2}, "spread_in_decades": 2.0}, {"celsius": 600, "log10_per_second": {"r²SCAN+rVV10": 1.6, "CCSD(T) on a cluster": 1.1, "HSE06-D3(BJ)": 2.0, "rev-vdW-DF2": 2.6, "RPBE": 2.6, "ωB97M-V on a cluster": 1.4}, "spread_in_decades": 1.5}, {"celsius": 800, "log10_per_second": {"r²SCAN+rVV10": 3.8, "CCSD(T) on a cluster": 3.3, "HSE06-D3(BJ)": 4.1, "rev-vdW-DF2": 4.6, "RPBE": 4.6, "ωB97M-V on a cluster": 3.6}, "spread_in_decades": 1.3}, {"celsius": 1000, "log10_per_second": {"r²SCAN+rVV10": 5.3, "CCSD(T) on a cluster": 4.9, "HSE06-D3(BJ)": 5.5, "rev-vdW-DF2": 6.0, "RPBE": 5.9, "ωB97M-V on a cluster": 5.1}, "spread_in_decades": 1.1}]}]}, "notes": ["HSE06-D3(BJ)'s values, and those on a cluster that build on them, are less sure, since the program warned of the surface before the step (dispersion reference change)."], "states": {"about": "All of these are r²SCAN+rVV10's, unless a key names another method. An atom's number is its place in the cell, and a bonded neighbour is any atom within about 1.3 times the sum of the covalent radii, which at a saddle can be a mere contact. Energies count from the surface before the step, with any arriving gas far away. An imaginary wavenumber is from DFT's curvature along a direction that the optimiser's model gave, so its size is a lower limit. Stiff vibrations are the harmonic ones above 1300 cm⁻¹, of the atoms around the reacting bonds alone. Bader's charges are left out where their basins were doubtful, and on a slab with covalent bonds between like atoms, where their signs can mislead. Löwdin's are on another scale, and are too positive by the electrons that their orbitals miss, as their mean shows. A slab's gap and edges are those of the whole thin slab at its k-points, surface states and underside included, so they aren't the material's own. Those points omit Γ, so they can overstate even the slab's gap, and serve only to compare states. Where a molecule has no bound empty level, its LUMO is a state of its box. The dipole is the whole cell's, and is positive where its positive end is on top.", "in_order": [{"state": "the surface before the step", "is": "a minimum", "bonded_neighbours_Å": {"Si11": "Si12 2.30, Si27 2.38, Si23 2.38", "Si12": "Si11 2.30, Si28 2.33, Si24 2.33"}, "loewdin_charges_e": {"Si11": -0.08, "Si12": 0.25, "mean of all atoms": 0.04}, "gap_eV": {"r²SCAN+rVV10": 1.17, "HSE06-D3(BJ)": 1.57}, "band_edges_from_the_vacuum_eV": {"r²SCAN+rVV10": {"highest_filled": -5.88, "lowest_empty": -4.71}, "HSE06-D3(BJ)": {"highest_filled": -6.12, "lowest_empty": -4.55}}, "dipole_e_Å": -0.86}, {"state": "the arriving gas", "is": "a molecule of Si₂H₆", "lengths_Å": {"Si160–H161": 1.48}, "stiff_vibrations_per_cm": [2209, 2214, 2215, 2216, 2224, 2225], "bonded_neighbours_Å": {"Si160": "H163 1.48, H162 1.48, H161 1.48, Si159 2.34", "H161": "Si160 1.48"}, "loewdin_charges_e": {"Si160": 0.4, "H161": -0.07, "mean of all atoms": 0.05}, "homo_lumo_gap_eV": {"r²SCAN+rVV10": 7.19, "HSE06-D3(BJ)": 7.45}}, {"state": "the path's start", "is": "a minimum", "energy_eV": -0.6, "lengths_Å": {"Si160–Si12": 3.78, "H161–Si11": 1.75, "Si160–H161": 1.58}, "stiff_vibrations_per_cm": [1745, 2198, 2232, 2242, 2268, 2273], "bonded_neighbours_Å": {"Si11": "H161 1.75, Si27 2.35, Si23 2.36, Si12 2.39", "Si12": "Si11 2.39, Si28 2.39, Si24 2.40", "Si160": "H162 1.48, H163 1.48, H161 1.58, Si159 2.34", "H161": "Si160 1.58, Si11 1.75"}, "loewdin_charges_e": {"Si11": 0.26, "Si12": -0.17, "Si160": 0.51, "H161": -0.07, "mean of all atoms": 0.04}, "gap_eV": {"r²SCAN+rVV10": 1.46, "HSE06-D3(BJ)": 1.87}, "dipole_e_Å": -0.46}, {"state": "the saddle", "is": "a saddle", "energy_eV": -0.43, "lengths_Å": {"Si160–Si12": 2.94, "H161–Si11": 1.59, "Si160–H161": 1.74}, "angles_deg": {"H161–Si160–Si12": 79, "Si160–H161–Si11": 115}, "imaginary_wavenumber_per_cm": 132, "stiff_vibrations_per_cm": [1731, 2109, 2175, 2243, 2261, 2267], "bonded_neighbours_Å": {"Si11": "H161 1.59, Si27 2.35, Si23 2.36, Si12 2.39, Si160 2.80", "Si12": "Si28 2.38, Si24 2.38, Si11 2.39", "Si160": "H162 1.48, H163 1.50, H161 1.74, Si159 2.34, Si11 2.80", "H161": "Si11 1.59, Si160 1.74"}, "loewdin_charges_e": {"Si11": 0.23, "Si12": -0.18, "Si160": 0.47, "H161": -0.04, "mean of all atoms": 0.04}, "gap_eV": {"r²SCAN+rVV10": 1.47, "HSE06-D3(BJ)": 1.87}, "dipole_e_Å": -0.59}, {"state": "the path's end", "is": "a minimum", "energy_eV": -2.45, "lengths_Å": {"Si160–Si12": 2.36, "H161–Si11": 1.49, "Si160–H161": 3.17}, "stiff_vibrations_per_cm": [2180, 2188, 2191, 2198, 2223, 2236], "bonded_neighbours_Å": {"Si11": "H161 1.49, Si23 2.34, Si27 2.34, Si12 2.42", "Si12": "Si160 2.36, Si28 2.37, Si24 2.37, Si11 2.42", "Si160": "H162 1.49, H163 1.49, Si159 2.34, Si12 2.36", "H161": "Si11 1.49"}, "loewdin_charges_e": {"Si11": 0.17, "Si12": 0.03, "Si160": 0.25, "H161": -0.03, "mean of all atoms": 0.04}, "gap_eV": {"r²SCAN+rVV10": 1.86, "HSE06-D3(BJ)": 2.32}, "dipole_e_Å": -0.77}]}, "structures": {"about": "Positions in Å of the reacting groups and the atoms that hold them, with the vacuum along +z. The slab is periodic in its plane, so two bonded atoms may be printed a cell apart. The minima and saddles are r²SCAN+rVV10's.", "the path's start": "Si11 8.70 7.70 14.78; Si12 11.03 7.71 15.32; Si23 7.79 5.76 13.79; Si24 11.41 5.88 13.82; Si27 7.81 9.61 13.73; Si28 11.42 9.51 13.79; Si159 8.88 8.78 19.29; Si160 8.13 7.25 17.70; H161 7.87 7.96 16.31; H162 9.13 6.20 17.41; H163 6.79 6.67 17.96; H164 10.03 9.56 18.80; H165 7.76 9.65 19.75; H166 9.29 7.89 20.41", "the saddle": "Si11 8.61 7.71 14.79; Si12 10.95 7.71 15.23; Si23 7.79 5.75 13.76; Si24 11.41 5.85 13.81; Si27 7.80 9.64 13.71; Si28 11.43 9.53 13.78; Si159 10.59 8.51 18.98; Si160 9.15 7.39 17.52; H161 8.03 7.83 16.27; H162 9.46 5.97 17.25; H163 7.83 7.40 18.24; H164 11.99 8.54 18.51; H165 10.08 9.85 19.31; H166 10.47 7.65 20.20", "the path's end": "Si11 8.37 7.68 14.95; Si12 10.78 7.69 15.09; Si23 7.79 5.77 13.73; Si24 11.42 5.80 13.81; Si27 7.78 9.60 13.74; Si28 11.42 9.58 13.80; Si159 12.43 7.90 19.04; Si160 10.73 7.74 17.45; H161 7.77 7.68 16.32; H162 9.93 6.53 17.77; H163 9.82 8.91 17.67; H164 13.29 9.10 18.86; H165 11.71 8.02 20.33; H166 13.27 6.68 19.08"}, "run_times": ["relaxations with the learned potential PET-MAD and D3(BJ) (158 atoms): 796 s on 8 vCPUs (AMD EPYC).", "search for the step's paths with the learned potential PET-MAD and D3(BJ) (166 atoms): 5,714 s on 16 vCPUs (AMD EPYC).", "r²SCAN+rVV10 relaxation in our DFT code, with the learned potential PET-MAD choosing the steps, 7 runs (158 to 166 atoms): 56 to 126 s each on 16 vCPUs (AMD EPYC).", "r²SCAN+rVV10 single point in our DFT code, with a search for lower electronic states, 10 runs (158 to 166 atoms): 126 to 267 s each on 16 vCPUs (AMD EPYC, AMD EPYC 9755, Intel Xeon).", "r²SCAN+rVV10 relaxation of a molecule in our DFT code, with the learned potential PET-MAD choosing the steps (8 atoms): 16 s on 8 vCPUs (AMD EPYC).", "r²SCAN+rVV10 single point of a molecule in our DFT code, with a search for lower electronic states (8 atoms): 25 s on 8 vCPUs (AMD EPYC).", "r²SCAN+rVV10 search for saddles and their ends in our DFT code, with the learned potential PET-MAD choosing the steps (166 atoms): 1,318 s on 16 vCPUs (AMD EPYC).", "search for the lowest product with the learned potential PET-MAD and D3(BJ) (166 atoms): 320 s on 16 vCPUs (Intel Xeon).", "rev-vdW-DF2 single point in our DFT code, with a search for lower electronic states, 2 runs (158 to 166 atoms): 86 to 172 s each on 16 vCPUs (AMD EPYC, AMD EPYC 9755).", "RPBE single point in our DFT code, with a search for lower electronic states, 2 runs (158 to 166 atoms): 69 to 135 s each on 16 vCPUs (AMD EPYC, AMD EPYC 9755).", "HSE06-D3(BJ) single point in our DFT code, with a search for lower electronic states (166 atoms): 25 s on one H100.", "ωB97M-V single point in our DFT code, with a search for lower electronic states (166 atoms): 74 s on one H100.", "rev-vdW-DF2 single point of a molecule in our DFT code, with a search for lower electronic states (8 atoms): 11 s on 8 vCPUs (AMD EPYC).", "RPBE single point of a molecule in our DFT code, with a search for lower electronic states (8 atoms): 6 s on 8 vCPUs (AMD EPYC).", "HSE06-D3(BJ) single point of a molecule in our DFT code, with a search for lower electronic states (8 atoms): 13 s on 8 vCPUs (AMD EPYC).", "HSE06-D3(BJ) single point in our DFT code, with a search for lower electronic states (158 atoms): 24 s on one H200.", "rev-vdW-DF2 single points on 3 structures in our DFT code, with a search for lower electronic states (166 atoms): 294 s on 16 vCPUs (AMD EPYC).", "RPBE single points on 3 structures in our DFT code, with a search for lower electronic states (166 atoms): 243 s on 16 vCPUs (AMD EPYC).", "HSE06-D3(BJ) single points on 3 structures in our DFT code, with a search for lower electronic states (166 atoms): 64 s on one H200.", "r²SCAN+rVV10 force constants by finite differences in our DFT code, 4 runs (158 to 166 atoms): 563 to 1,788 s each on 16 vCPUs (AMD EPYC).", "r²SCAN+rVV10 force constants by finite differences in our DFT code (8 atoms): 80 s on 8 vCPUs (AMD EPYC).", "single points of a molecule or a capped cluster in HSE06-D3(BJ), ωB97M-V, r²SCAN+rVV10, in a triple-zeta basis, in our DFT code, 5 runs (8 to 29 atoms): 5 to 57 s each on 8 vCPUs (AMD EPYC).", "CCSD(T) of a molecule or a capped cluster in a triple-zeta basis, with MP2 in a quadruple-zeta one, in our DFT code, 4 runs (21 to 29 atoms): 120 to 292 s each on 32 vCPUs (AMD EPYC, Intel Xeon).", "CCSD(T) of a molecule or a capped cluster in a triple-zeta basis, with MP2 in a quadruple-zeta one, in our DFT code (8 atoms): 6 s on 8 vCPUs (AMD EPYC)."]}